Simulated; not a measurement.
{"formula": "CaMg3Zn", "space_group": "P2_1/m", "property": "optical response and colour of a metal", "method": {"name": "r²SCAN", "program": "dft", "known_error": "In our tests on 21 metals, its reflectance near 633 nm missed the measured one by 4 percentage points in the median, but by 19 to 28 in copper, TiN and AuAl₂, and in an earlier test by 38 in VN."}, "notes": ["The spectrum is that of independent particles, without local fields or spin–orbit coupling. The free electrons' damping isn't calculated, but taken as 0.1 eV. The transitions between bands are smeared by 0.1 eV, and their lifetimes, which would smooth peaks and dips, are left out.", "A reflectance is a flat surface's at normal incidence, and the colour is that of its mirror reflection in daylight. They and ε are means over polarisations. The film is free-standing and has that mean ε, and the sunlight is AM1.5G. The sphere is far smaller than the wavelength, and a value for a range is a mean over photon energy.", "The lowest plasmon is taken as the first energy at which ε₁ rises through zero with an ε₂ under 2, or under 5 if that zero is sharp. The strongest peak of energy loss can lie far higher. Over 8 eV ε₁ often grazes zero, so the plasmon can be many eV wide, and another zero could have counted. Its energy hasn't been tested against measurement."], "structure": {"cell": {"a": 7.421, "b": 4.118, "c": 8.27, "beta": 105.83}, "sites": [["Ca", "2e", 0.1842, 0.25, 0.1746], ["Mg", "2e", 0.0932, 0.25, 0.645], ["Mg", "2e", 0.6499, 0.25, 0.4759], ["Mg", "2e", 0.6573, 0.25, 0.0985], ["Zn", "2e", 0.4951, 0.25, 0.7514]], "relaxed_in": "r²SCAN", "starting_structure": "a calculated one from the Alexandria database"}, "values": {"unscreened_plasma_energy_of_free_electrons_eV": 4.89, "least_unscreened_plasma_energy_over_polarisations_eV": 4.05, "polarisation_of_plasmon_and_onset": "in the direction in which the crystal conducts best", "lowest_plasmon_eV": 10.87, "interband_onset_eV": null, "reflectance_percent": {"450 nm": 75, "550 nm": 76, "633 nm": 76, "650 nm": 76}, "permittivity_at_633_nm": {"ε1": -18, "ε2": 16}, "interband_ε2": {"0.5 eV": 97, "0.75 eV": 66, "1 eV": 44, "1.25 eV": 25, "1.5 eV": 19, "2 eV": 15, "3 eV": 5.2, "5 eV": 2.1}, "plasmonic_quality_−ε1/ε2_at_633_nm": 1.1, "colour_CIELAB": {"L*": 90, "a*": 0, "b*": 1, "C*": 1}, "sunlight_absorbed_by_an_opaque_piece_percent": 22, "daylight_through_a_10_nm_film_percent": 27, "width_of_hyperbolic_range_eV": 0.0, "absorption_of_a_small_sphere_in_water_um2_per_um3": {"400 to 700 nm": 16, "700 to 1350 nm": 3.3}, "mean_interband_ε2_from_800_to_2500_nm": 47}, "ground_state": {"method": "r²SCAN", "program": "dft", "energy_above_hull_meV_per_atom": 17, "magnetic_order": "none"}, "notes_on_the_results": {"notes": ["The free electrons' plasma energy is 4.89 eV (5.8 along b, 4.6 at 7° from c and 4.0 nearly perpendicular to the bc plane). The plasmon is given for light polarised in the direction in which the crystal conducts best. With the transitions between bands, the lowest plasmon lies at 10.87 eV, where that polarisation's ε₁ rises through zero and ε₂, with the free electrons' part, is 0.20.", "For light polarised in the direction in which the crystal conducts best, the ε₂ of the transitions between bands is already over 1 at 0.3 eV, the lowest energy that is looked at, so no onset is given. A clear window, in which it stays under 1 just above the plasmon, is looked for only where the plasmon lies under 5 eV.", "At 633 nm, depending on the polarisation, the reflectance runs from 73 to 79%, a contrast of 5 points by the unrounded values.", "The absorption of a small sphere of it in water has no strong, clear peak between 0.5 and 5 eV, but rises to 257 μm² per μm³ by 5 eV. The sphere's plasmon needs ε₁ near −3.5 and a small ε₂."]}, "run_times": {"this_property": ["r²SCAN single point with independent-particle optics (10 atoms, 252 k-points, 78 empty bands): 8.3 min on 16 vCPUs (AMD EPYC)."]}}